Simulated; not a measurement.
{"formula": "Fe6Rh5Pd", "space_group": "Immm", "property": "magnetocrystalline anisotropy and orbital moments", "method": {"name": "r²SCAN with spin–orbit coupling, in the projected form, by second variation, summed by tetrahedra, without the spins' canting", "program": "dft", "known_error": "On 20 ferromagnetic metals in our tests, given their measured structures and orders, it had the measured easy direction for 16 and the anisotropy constant within a factor of two for 10, but another order can reverse its sign. r²SCAN has no unique form for spins that can tilt. On 60 random magnets with small cells, in the DFT code but with smearing, older PAW data and coarser k-meshes, the spin–orbit part in its multicollinear form, which we trust less, differed from the projected form's by a median of 21%, and had the other sign for 6."}, "notes": ["These values belong to the calculated collinear order, which may well not be the real one, and another order would have others.", "The anisotropy is for 0 K, and includes the dipolar energy. We haven't tested the orbital moments against measurements.", "An element's sites are numbered as they come in the structure.", "The remaining notes are on the crystal's structure and ground state.", "r²SCAN puts the magnetic metals Cr, Fe and Co too low in energy beside many of their compounds, so one that has been made can seem unstable, most of all where that element is among its competing phases.", "r²SCAN can give a metal moments that are too large, or that the real one lacks, and can choose the wrong order."], "caution": "Some of these results are doubtful; see the notes after them.", "structure": {"cell": {"a": 4.234, "b": 6.004, "c": 12.735}, "sites": [["Fe", "4g", 0, 0.2449, 0], ["Fe", "8l", 0, 0.2515, 0.3319], ["Rh", "2b", 0, 0.5, 0.5], ["Rh", "4i", 0, 0, 0.1671], ["Rh", "4j", 0.5, 0, 0.3362], ["Pd", "2c", 0.5, 0.5, 0]], "relaxed_in": "r²SCAN", "starting_structure": "a calculated one from the Alexandria database"}, "values": {"anisotropy_constant_MJ_per_m3": 0.024, "anisotropy_energy_meV_per_magnetic_atom": 0.004, "easy_axis": "c", "hard_axis": "a", "direction_is_clear_of_the_k_point_error": false, "spin_magnetisation_T": 1.83, "orbital_moments_μB": {"spins along c": {"Fe1": 0.056, "Fe2": 0.072, "Rh1": 0.068, "Rh2": 0.066, "Rh3": 0.067, "Pd": 0.03}, "spins along b": {"Fe1": 0.064, "Fe2": 0.069, "Rh1": 0.063, "Rh2": 0.067, "Rh3": 0.068, "Pd": 0.027}}}, "ground_state": {"method": "r²SCAN", "program": "dft", "energy_above_hull_meV_per_atom": 31, "magnetic_order": "ferromagnetic"}, "notes_on_the_results": {"notes": ["Spin–orbit coupling is added to the collinear state by second variation. In r²SCAN the spin moments within atomic spheres are Fe1 3.40, Fe2 3.41, Rh1 1.08, Rh2 1.10, Rh3 1.08, Pd 0.31 μB. The magnetic atoms are taken to be those of Fe1 and Fe2.", "The easiest direction comes out as c. Spins along b cost 0.0040 meV per magnetic atom more, and along a, the hardest, 0.0099. The barrier between the first two is K = 0.024 MJ/m³, to within about 0.046 from the k-points and how they are summed. K is too near its error, so which direction is easier isn't settled.", "In meV per magnetic atom, the energy along b less that along c is made of +0.0192 from spin–orbit coupling in second variation with smearing, −0.0153 from removing the smearing and +0.0001 from the dipolar fields between the atoms (without a sample's shape). Half the change in each element's spin–orbit energy is Fe −0.0055, Rh −0.0049, Pd +0.0284. That splits what two elements cause together equally between them, and would add up to the first part if second order were exact. The shares leave out what removing the smearing adds, so they are at best a rough guide to which element causes the anisotropy.", "Orbital moments are means over a site's atoms, projected on orthogonalised (Löwdin) atomic orbitals, in second variation, and positive where parallel to the atom's spin.", "The anisotropy field 2|K|/M would be 0.0323 T and the hardness 0.09, but no field, magnetic hardness or energy product is given as a value, since K's sign isn't settled.", "The dipolar part is summed over the spin density of the run without spin–orbit coupling. It leaves out each atom's field on itself, taking an atom to be all the points that lie nearest to it.", "In its projected form, r²SCAN sees the spin density only along the direction that is being tested, so a tilt of the spins away from that direction has no exchange field. Symmetry lets the spins cant when they lie along some of these directions. The projected form leaves out the energy of that canting, which can exceed the whole anisotropy, and reverse its sign.", "The finest k-mesh has 1,944 points. The directions' energies are summed on it by tetrahedra, which have no smearing but converge more slowly with the k-mesh. The density, the spin and orbital moments and the elements' shares have a Gaussian smearing of 0.1 eV. The PAW data and the cutoff, of 561 eV, are the defaults of the DFT code.", "The remaining notes are on the crystal's structure and ground state.", "The crystal's relaxation moved far from the starting structure.", "The ground state leaves out spin–orbit coupling, which is strong on Rh, and can change or remove the moments, and with them the order and any gap."]}, "run_times": {"this_property": ["r²SCAN single point (12 atoms, 243 k-points, spin-polarised): 39 s on 8 vCPUs (Intel Xeon).", "NumPy and SciPy, dipolar sum over the spin density: 6 s on 8 vCPUs (Intel Xeon).", "r²SCAN single point with force-theorem magnetic anisotropy, continued from the converged state (12 atoms, 243 k-points, 1,944-point k-mesh for the non-self-consistent bands, spin-polarised): 6.7 min on 8 vCPUs (Intel Xeon).", "Together these used 60 vCPU-minutes."]}}